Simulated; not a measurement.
{"formula": "Nb3Ir", "space_group": "Pm-3n", "property": "a calculation that gave no result", "of": "relaxed structure and ground state", "method": {"name": "OFR2", "program": "VASP 6.6.1", "in_general": "The crystal is relaxed with density functional theory in VASP, a plane-wave PAW code, using OFR2, a meta-GGA functional that takes the density's Laplacian in place of the orbitals' kinetic energy, with spin. DFT starts from a learned potential's guess (PET-MAD or PET-OMat) where that lies near the starting structure, and from the starting structure too where the guess goes far. A few collinear magnetic orders are tried wherever a moment survives, and the relaxation keeps the starting symmetry unless such an order lowers it. All this is at 0 K, for perfectly ordered crystals, without zero-point energy, spin–orbit coupling, a Hubbard U or long-range dispersion forces. VASP gives the energies, forces and stresses, and our own optimiser moves the atoms and the cell, with the stress corrected for the finite cutoff. In our tests 14 of 17 magnets with up to four atoms gave a result, for 4 to 38 core-hours each, and most larger ones hadn't after three hours on 16 CPUs. Its stress missed its energy's slope by enough to move the volumes of elemental H, Mn and Fe by 4 to 5%, and its forces on Zr were noisy by up to 0.08 eV/Å. Two elements that it doesn't take here converged in it to energies that seem too low by over 0.1 eV per atom, and a compound could do the same."}, "notes": ["Its times may leave out other runs that it had begun."], "structure": {"relaxed_in": null, "starting_structure": "a measured one from the Crystallography Open Database", "before_relaxation": {"space_group": "Pm-3n", "cell": {"a": 5.131}, "sites": [["Nb", "6c", 0.25, 0, 0.5], ["Ir", "2a", 0, 0, 0]]}}, "notes_on_the_results": {"notes": ["The electrons did not reach self-consistency."]}, "run_times": {"this_calculation": ["VASP, OFR2 single point, 7 runs (8 atoms): from 7.5 min (256 k-points, light settings) to 19 min (256 k-points, spin-polarised, light settings) on 4 vCPUs (AMD EPYC), summing to 81 min.", "VASP, OFR2 single point, 2 runs (spin-polarised, light settings): 15 min (8 atoms, 256 k-points) and 41 min (16 atoms, 128 k-points) on 16 vCPUs (AMD EPYC).", "The learned potential PET-OMat, finite-difference Hessian to precondition DFT's relaxation (8 atoms): 7 s on 4 vCPUs (Intel Xeon).", "VASP, OFR2 relaxation (8 atoms, 128 k-points, 3 steps): 13 min on 4 vCPUs (AMD EPYC).", "VASP, OFR2 single point with band energies, with its SCF unconverged, 2 runs (8 atoms, 500 k-points): 5.1 min each on 16 vCPUs (AMD EPYC).", "VASP, check of an input that wasn't run, unfinished: 2 s on 16 vCPUs (AMD EPYC).", "Together these used 24 vCPU-hours."]}}